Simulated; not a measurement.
{"formula": "Au8Al2Sn", "space_group": "C2/m", "property": "core-level shift in X-ray photoemission", "of": {"line": "Al 2p", "reference": "aluminium, in space group 225"}, "method": {"name": "r²SCAN without spin–orbit coupling, with a core electron lifted to the Fermi level on one atom in a supercell of 66 atoms, and the valence electrons relaxed (ΔSCF). Our own script subtracts the reference crystal's result", "program": "VASP 6.6.1", "known_error": "In our tests on 43 lines of metals it missed the measured shifts by 0.3 eV on average, and Pd's and Pt's in intermetallics were about 0.6 too high."}, "notes": ["A positive shift is a higher binding energy than the reference's. The initial-state part is from the level's depth in the ground state, and the screening part is positive where the hole is screened less well than in the reference. Satellites, vibrations and surfaces are left out.", "The level's depth is from the crystal's own cell, and the screening part from two runs of the supercell with the same settings, with the hole and without. There the hole's atom is a species of its own, and the others may have softer PAW files.", "The reference was calculated at its measured structure."], "values": {"binding_energy_from_the_fermi_level_eV": 73.5, "binding_energy_shift_eV": 0.8, "initial_state_part_eV": 0.63, "screening_part_eV": 0.16, "counted_from": "the Fermi level", "reference_counted_from": "the Fermi level"}, "structure": {"cell": {"a": 16.183, "b": 3.812, "c": 6.651, "beta": 105.24}, "sites": [["Au", "4i", 0.0919, 0, 0.4411], ["Au", "4i", 0.1767, 0, 0.9386], ["Au", "4i", 0.3194, 0, 0.7309], ["Au", "4i", 0.4522, 0, 0.2756], ["Al", "4i", 0.2959, 0, 0.3305], ["Sn", "2a", 0, 0, 0]], "relaxed_in": "r²SCAN", "starting_structure": "a calculated one from the Alexandria database"}, "ground_state": {"method": "r²SCAN", "program": "our DFT code", "energy_above_hull_meV_per_atom": 44, "magnetic_order": "none"}, "run_times": {"this_property": ["VASP, r²SCAN ground state with its core levels, 2 runs: 12 s (1 atom, 23×23×23 k-mesh) and 6.2 min (11 atoms, 450 k-points) on 16 vCPUs (AMD EPYC).", "VASP, r²SCAN ΔSCF core-level binding energy from a ground state and a core-hole run, 2 runs: 77 s (27 atoms, 4×4×4 k-mesh) and 14 min (66 atoms, 24 k-points) on 16 vCPUs (AMD EPYC).", "Together these used 5.8 vCPU-hours.", "Its runs, timed or not, include those on its reference."]}}